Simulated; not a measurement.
{"formula": "Te4O9", "space_group": "R-3", "property": "point defect", "of": {"defect": "Cl on O's site", "site": ["O", "18f", 0.0328, 0.1795, 0.9004]}, "method": {"name": "HSE06 supercell at one k-point, with the atoms held where r²SCAN+rVV10 left them after a search in PBEsol, and corrected for its size", "program": "VASP 6.6.1, with our DFT code for the band gap and the permittivities, and pydefect 0.10.1 for the correction", "known_error": "Twenty donors' levels were 0.13 eV from measured ones on average, but the eight deeper than 0.1 eV were 0.3 off and the worst 1.2."}, "notes": ["VASP then ran HSE06 on three of the defect's structures and on the perfect cell, with the atoms held. Those are the states that were stable in r²SCAN or might become so, and the hybrid hasn't tested any other charge. The valence-band top is the perfect cell's highest level, moved by r²SCAN's step from its k-point to the true top, and the gap of 3.6 eV is HSE06's by our DFT code. These values leave out spin–orbit coupling, which hardly changes the ground state's gap.", "Only the nearest neighbours are listed, so longer bonds may be left out.", "The remaining notes are on the crystal's structure and ground state.", "The gap in r²SCAN+rVV10 is typically 20 to 30% too narrow, by our tests."], "caution": "Some of these results are doubtful; see the notes after them.", "structure": {"cell": {"a": 9.327, "c": 14.463}, "sites": [["Te", "6c", 0, 0, 0.1817], ["Te", "18f", 0.0214, 0.2847, 0.5808], ["O", "18f", 0.0187, 0.1736, 0.2593], ["O", "18f", 0.0303, 0.7713, 0.5461], ["O", "18f", 0.0328, 0.1795, 0.9004]], "relaxed_in": "r²SCAN+rVV10", "starting_structure": "a measured one from the Crystallography Open Database"}, "values": {"host_band_gap_eV": 3.57, "stable_charges": [1, -1], "transition_levels": [{"charges": "+1/-1", "above_valence_band_eV": 2.56, "below_conduction_band_eV": 1.01}]}, "ground_state": {"method": "r²SCAN+rVV10", "program": "our DFT code", "energy_above_hull_meV_per_atom": 0, "magnetic_order": "none"}, "notes_on_the_results": {"notes": ["Charges from +1 to −1 were calculated, in a supercell of 104 atoms whose images lie 11.8 Å apart. There, at one mean-value k-point, away from Γ, VASP relaxed eleven defect structures with PBEsol, and then, with r²SCAN+rVV10, the best at each charge that the defect held. A relaxation stops, often at its first step in the second functional, once it is predicted to gain under 4 meV more in the first or 8 meV in the second, and that gain is counted. One that runs out of steps may have up to 50 meV left. The size correction (after Kumagai and Oba) uses a static permittivity of 7 to 22 by axis. Of three sites it is on the one that is lowest at a charge of +1, by 0.18 and 0.26 eV in PBEsol. Its other charges were started only there, and on another site its levels may differ.", "As the Fermi level rises through the gap, the defect's charge goes from +1 to −1. (+1/−1) lies 2.56 eV above the valence-band top and 1.01 eV below the conduction-band bottom. It takes more than one electron at once (negative U), and there the charge 0 lies 0.15 eV higher.", "Counting from the valence-band top, the study from r²SCAN+rVV10's energies, in the same gap, has (+1/−1) at 2.56 eV.", "At a charge of +1, it has 2 Te at 2.47 to 2.53 Å and 5 O at 2.81 to 3.01 Å, where O had 2 Te at 1.92 to 1.95 Å and 3 O at 2.67 to 2.73 Å, and lies 0.5 Å off the site. At a charge of −1, it has 2 Te at 2.37 to 2.81 Å and 3 O at 2.75 to 2.87 Å, where O had 2 Te at 1.92 to 1.95 Å and 1 O at 2.73 Å, and lies 0.8 Å off the site.", "HSE06 often makes so wide a gap too narrow, by a few tenths of an eV or, in the widest, by over 2 eV, so levels may lie further from one edge or both than is given, and one just inside the true gap may be missed."]}, "run_times": {"this_property": ["Our DFT code, r²SCAN single point (26 atoms, 32 k-points): 16 s on 4 vCPUs (Intel Xeon).", "Our DFT code, r²SCAN single point (26 atoms, 5×5×5 k-mesh): 8 s on 16 vCPUs (Intel Xeon).", "Our DFT code, r²SCAN single point with band energies, 3 runs (26 atoms, 32 k-points): from 12 s (bands at 15 k-points) to 16 s (bands at 48 k-points) on 16 vCPUs (AMD EPYC), summing to 43 s.", "Our DFT code, r²SCAN single point with band energies (26 atoms, 50 k-points, bands at 4 k-points): 10 s on 4 vCPUs (AMD EPYC).", "Our DFT code, HSE06 single point with band energies (26 atoms, 32 k-points, bands at 1 k-point): 55 s on 16 vCPUs (AMD EPYC).", "Our DFT code, r²SCAN DFPT Γ-point phonons, permittivity and Born charges with their ground state (26 atoms, 50 k-points, 72-point k-mesh for the field's response in a reduced basis): 12 min on 16 vCPUs (AMD EPYC).", "pydefect, finite-size charge corrections, 12 runs: 2 to 4 s each on 4 vCPUs (Intel Xeon), summing to 30 s.", "Its runs, timed or not, include those on the perfect crystal, and the semilocal search for the defect's structures."]}}